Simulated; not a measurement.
{"formula": "CuMo2SbO8", "space_group": "C2/c", "property": "lattice thermal conductivity", "of": {"temperature_K": 300}, "method": {"name": "the phonons' Boltzmann equation with three-phonon, four-phonon and isotope scattering, and wave-like tunnelling between branches, on forces from r²SCAN", "program": "The DFT code, phono3py 4.13 and FourPhonon 1.3, with our own scripts for the force constants", "known_error": "In our test of r²SCAN near 300 K on 7 crystals with such strongly damped phonons, it was typically a factor of 1.4 from the measured value, and mostly too low."}, "notes": ["The conductivity is a mean over directions, for the perfect lattice as it is at 0 K, whether or not that survives to this temperature.", "The force constants were fitted to the forces in 70 randomly displaced supercells, with Born charges found by perturbation theory with r²SCAN.", "The strongest bonds set the cubic forces' share, which says little of a loosely held atom.", "The carriers' medians are weighted by the heat that each mode carries, and that of the free path needn't be the product of the other two. These medians follow whichever modes still carry the heat, so more scattering can raise them.", "Branches are counted from the lowest at each wavevector.", "The phonons' mesh has 294 wavevectors, and a listed mode's share of the heat is that of all its equivalent wavevectors together. The modes nearest Γ also stand for the longer waves that the mesh misses, so their shares, and those of the lowest frequencies, depend on the mesh.", "Tunnelling between branches is in the conductivity, and is left out of the shares of the heat and of the medians.", "An element's sites are numbered in the order in which the structure lists them.", "Wavevectors q are in the reciprocal axes of the conventional cell.", "The values leave out spin–orbit coupling.", "The remaining notes are on the crystal's structure and ground state.", "r²SCAN binds monovalent Cu in oxides too weakly against divalent Cu and the metal, by about 0.1 eV for each Cu atom in our test against measurement. So it makes Cu₂O unstable against CuO and Cu, though the real one is stable.", "r²SCAN puts Cu's and Ag's filled d levels too high, so such a compound's gap is typically 0.8 to 1.5 eV too narrow, and can close."], "caution": "Some of these results are doubtful; see the notes after them.", "structure": {"cell": {"a": 21.811, "b": 4.907, "c": 5.561, "beta": 100.56}, "sites": [["Cu", "4c", 0.25, 0.25, 0], ["Mo", "8f", 0.1379, 0.2425, 0.2758], ["Sb", "4e", 0, 0.6915, 0.25], ["O", "8f", 0.0525, 0.4108, 0.1179], ["O", "8f", 0.1049, 0.0365, 0.4834], ["O", "8f", 0.1613, 0.4583, 0.9512], ["O", "8f", 0.2112, 0.0823, 0.2802]], "relaxed_in": "r²SCAN", "starting_structure": "a measured one from the Crystallography Open Database"}, "values": {"conductivity_W_per_m_K": 1.9, "conductivity_by_axis_W_per_m_K": {"a": 1.4, "b": 1.8, "c": 2.4}, "principal_conductivities_W_per_m_K": [1.4, 1.8, 2.4], "isotopically_pure_conductivity_W_per_m_K": 1.9, "conductivity_in_100_nm_grains_W_per_m_K": 1.7, "conductivity_by_axis_within_one_100_nm_grain_W_per_m_K": {"a": 1.3, "b": 1.6, "c": 2.2}, "frequency_below_which_heat_is_carried_in_100_nm_grains_cm-1": {"50%": 71, "90%": 517}, "percent_of_heat_by_the_lowest_three_branches_in_100_nm_grains": 50, "lattice_thermal_diffusivity_mm2_per_s": 0.71, "isochoric_heat_capacity_MJ_per_m3_K": 2.62, "heat_carriers": {"median_free_path_nm": 5.4, "median_speed_km_per_s": 2.3, "median_lifetime_ps": 2.6, "percent_of_heat_capacity_that_carries_half_the_heat": 1.9}, "frequency_below_which_heat_is_carried_cm-1": {"50%": 65, "90%": 416}, "percent_of_heat_by_frequency_cm-1": {"0 to 100": 65, "100 to 200": 14, "200 to 300": 6, "300 to 400": 4, "400 to 500": 1, "500 to 600": 2, "600 to 700": 1, "700 to 800": 3, "over 800": 2}, "percent_of_heat_by_branch": {"1": 16, "2": 24, "3": 15, "4": 4, "5": 4, "6": 2, "7 to 72": 36}, "modes_that_carry_the_most_heat": [{"branch": 3, "at": "q = (1/3, 0, −1/7)", "equivalent_wavevectors": 2, "frequency_cm-1": 45, "speed_km_per_s": 4.4, "lifetime_ps": 10, "percent_of_heat": 2.6}, {"branch": 2, "at": "q = (0, 1/7, 1/7)", "equivalent_wavevectors": 4, "frequency_cm-1": 38, "speed_km_per_s": 2.6, "lifetime_ps": 14, "percent_of_heat": 2.3}, {"branch": 3, "at": "q = (0, 0, 1/7)", "equivalent_wavevectors": 2, "frequency_cm-1": 44, "speed_km_per_s": 4.6, "lifetime_ps": 7.1, "percent_of_heat": 2.1}, {"branch": 2, "at": "q = (1/3, 1/7, 0)", "equivalent_wavevectors": 4, "frequency_cm-1": 31, "speed_km_per_s": 2.7, "lifetime_ps": 9.3, "percent_of_heat": 1.9}, {"branch": 2, "at": "q = (1/3, 1/7, 1/7)", "equivalent_wavevectors": 4, "frequency_cm-1": 43, "speed_km_per_s": 2.9, "lifetime_ps": 10, "percent_of_heat": 1.8}, {"branch": 1, "at": "q = (1/3, 1/7, 0)", "equivalent_wavevectors": 4, "frequency_cm-1": 27, "speed_km_per_s": 2.9, "lifetime_ps": 6.9, "percent_of_heat": 1.6}, {"branch": 3, "at": "q = (1/3, 0, 0)", "equivalent_wavevectors": 2, "frequency_cm-1": 25, "speed_km_per_s": 4.6, "lifetime_ps": 10, "percent_of_heat": 1.6}, {"branch": 2, "at": "q = (2/3, 1/7, 0)", "equivalent_wavevectors": 4, "frequency_cm-1": 38, "speed_km_per_s": 2.5, "lifetime_ps": 11, "percent_of_heat": 1.3}], "heat_capacity_weighted_anharmonic_linewidth_percent_of_frequency": 4.0, "cubic_forces_at_classical_thermal_displacements_percent_of_harmonic": 16, "four_phonon_percent_of_heat_carrying_phonons_scattering": 10, "tunnelling_percent_of_conductivity": 28}, "ground_state": {"method": "r²SCAN", "program": "dft", "energy_above_hull_meV_per_atom": 4, "magnetic_order": "none"}, "notes_on_the_results": {"notes": ["The direction of the lowest principal value lies along the normal to b and c.", "The conductivity would be 9% higher without four-phonon scattering, and unchanged in the relaxation-time approximation.", "Our own correction for the longest sound waves, which phono3py's mesh samples poorly, gives 9% of the conductivity.", "The grains' walls are taken to scatter every phonon. The conductivity in grains includes 0.52 W/(m K) of tunnelling, which was calculated again with the walls' scattering added to the modes' widths. The values by axis within one grain include tunnelling.", "Tunnelling isn't calculated again for the mean values without four-phonon scattering and with one isotope of each element, but is held at 0.52 W/(m K).", "By the fitted force constants, the lowest optical mode at Γ is 60 cm⁻¹, moving the atoms mostly along c, with 58% of its kinetic energy on Sb, 21% on O (13% on O2) and 17% on Mo; and the lowest mode of the waves that double the cell, at the zone-boundary point q = (1, 0, 0), is 24 cm⁻¹, moving the atoms mostly along c, with 41% of its kinetic energy on Mo, 34% on Sb and 25% on O. Under 40 cm⁻¹ the fit can be off by tens of cm⁻¹, and can hide a weak instability. A mode can be low because its atoms are heavy, so these shares needn't show which atom is held most loosely.", "At 300 K its phonons are strongly damped. Heat then also shifts their frequencies, which is left out, and can change the value by a third or more.", "A separate calculation of its harmonic spectrum, by frozen waves, found no imaginary mode at its own wavevectors."]}, "run_times": {"this_property": ["Drawing of randomly displaced supercells: 2 s on 4 vCPUs (Intel Xeon).", "r²SCAN single point, 74 runs: from 14 s (72 atoms, 8 k-points) to 57 s (120 atoms, 12 k-points) on 16 vCPUs, summing to 40 min.", "r²SCAN DFPT permittivity and Born charges with their ground state (24 atoms, 100 k-points, further k-points of its own for the field's response): 36 s on 16 vCPUs (AMD EPYC).", "phono3py and FourPhonon, phonon Boltzmann transport with three-phonon scattering and randomly sampled four-phonon processes, after a fit of force constants to given forces (24 atoms, 294 three-phonon q-points): 12 min on 16 vCPUs (AMD EPYC).", "Together these used 14 vCPU-hours."]}}